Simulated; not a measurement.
{"formula": "C28H28Cl2Sn2", "space_group": "P-1", "property": "effective masses", "method": {"name": "r²SCAN+rVV10 without spin–orbit coupling or phonons, as the bare bands' conductivity masses, averaged over each edge's carriers at 300 K", "program": "The DFT code and BoltzTraP2 26.3.1"}, "notes": ["A carrier's mass is the harmonic mean over directions.", "The distance to the next band is the least at one k-point, among the states within 0.1 eV of the edge.", "Coordinates of k are in the reciprocal axes of the conventional cell.", "The remaining notes are on the crystal's structure and ground state.", "In a crystal of molecules, the gap in r²SCAN+rVV10 was typically 35 to 45% narrower than by G₀W₀ in our tests."], "caution": "Some of these results are doubtful; see the notes after them.", "values": {"electron_mass_mₑ": 1.8, "electron_masses_by_direction_mₑ": {"at 4° from a": 0.77, "at 8° from b": 4.0, "at 2° from the normal to the ab plane": 11}, "electron_density_of_states_mass_mₑ": 2.4, "effective_density_of_conduction_states_at_300_K_per_cm3": 9.4e+19, "conduction_bottom_at": "zone-boundary point k = (−0.5, 0.5, 0.5)", "distance_to_the_next_conduction_band_eV": 0.02, "hole_mass_mₑ": 3.9, "hole_masses_by_direction_mₑ": {"at 25° from [111]": 2.3, "at 8° from [11−1]": 5.1, "at 24° from a": 7.3}, "hole_density_of_states_mass_mₑ": 5.0, "effective_density_of_valence_states_at_300_K_per_cm3": 2.8e+20, "valence_top_at": "zone-boundary point k = (−0.5, 0.5, 0.5)", "distance_to_the_next_valence_band_eV": 0.01}, "structure": {"cell": {"a": 5.941, "b": 9.097, "c": 12.57, "alpha": 100.38, "beta": 100.02, "gamma": 101.66}, "sites": [["Sn", "2i", 0.1236, 0.3902, 0.1837], ["C", "2i", 0.0061, 0.2413, 0.3769], ["C", "2i", 0.0233, 0.9354, 0.9584], ["C", "2i", 0.0501, 0.1901, 0.4747], ["C", "2i", 0.1186, 0.223, 0.0385], ["C", "2i", 0.1411, 0.7317, 0.2586], ["C", "2i", 0.192, 0.3145, 0.3359], ["C", "2i", 0.2502, 0.6322, 0.1993], ["C", "2i", 0.2177, 0.8904, 0.2727], ["C", "2i", 0.2805, 0.211, 0.5325], ["C", "2i", 0.4225, 0.3362, 0.395], ["C", "2i", 0.4363, 0.6938, 0.1539], ["C", "2i", 0.4036, 0.9508, 0.2272], ["C", "2i", 0.4662, 0.2843, 0.4924], ["C", "2i", 0.5126, 0.8527, 0.1681], ["H", "2i", 0.0188, 0.0413, 0.1244], ["H", "2i", -0.006, 0.6858, 0.2934], ["H", "2i", 0.0471, 0.2616, 0.9652], ["H", "2i", 0.0964, 0.8678, 0.4953], ["H", "2i", 0.1744, 0.7761, 0.6671], ["H", "2i", 0.2115, 0.9383, 0.9763], ["H", "2i", 0.1322, 0.9671, 0.3186], ["H", "2i", 0.3023, 0.2225, 0.0391], ["H", "2i", 0.3161, 0.1709, 0.6085], ["H", "2i", 0.3421, 0.1004, 0.8669], ["H", "2i", 0.3541, 0.6966, 0.4621], ["H", "2i", 0.5242, 0.6192, 0.1077], ["H", "2i", 0.4616, 0.0744, 0.2371], ["H", "2i", 0.5703, 0.3952, 0.3664], ["Cl", "2i", 0.2936, 0.6256, 0.8347]], "relaxed_in": "r²SCAN+rVV10", "starting_structure": "a measured one from the Crystallography Open Database"}, "ground_state": {"method": "r²SCAN+rVV10", "program": "dft", "energy_above_hull_meV_per_atom": 174, "magnetic_order": "none"}, "notes_on_the_results": {"notes": ["The remaining notes are on the crystal's structure and ground state.", "Its volume ends 9% smaller and its cell's a ends 7% shorter than in the measured structure from which it began. The calculation leaves out thermal and zero-point expansion."], "on_the_method": {"known_error": "We have no test on crystals of molecules or on bands as narrow as its holes', whose masses depend strongly on the functional, and whose real carriers often hop as small polarons."}}, "run_times": {"this_property": ["r²SCAN+rVV10 single point with band energies, 5 runs (60 atoms, 16 k-points): from 13 s (bands at 53 k-points) to 46 s (bands at 320 k-points) on 16 vCPUs (AMD EPYC), summing to 2.6 min.", "BoltzTraP2, band interpolation and Boltzmann transport (60 atoms, 10 bands, 562 irreducible k-points): 8 s on 4 vCPUs (AMD EPYC).", "Together these used 42 vCPU-minutes."]}}